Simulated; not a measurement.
{"step": "CH3CH2CH2* → CH3CH2CH* + H*", "face": "Pt(111)", "about": "Part of a network of reactions for the thermal atomic layer deposition of Pt on itself. The slab was cut from the crystal at rev-vdW-DF2's lattice (a = 3.954 Å), and is 6.8 Å thick, with its lowest 50% of atoms held. In rev-vdW-DF2's tests of this slab with Cl, CO and an adatom, a finer k-mesh than the energies' moved an energy of adsorption by up to 0.02 eV (1.5%), a wider cell (where the site was the same) by 0.03 eV (1.7%), and more held layers by 0.04 eV (2.7%), where the percentages are of those energies' mean size.", "method": "Plane-wave PAW DFT in our DFT code. rev-vdW-DF2 made the structures and vibrations, from starts that learned potentials proposed, and r²SCAN+rVV10, optB88-vdW and RPBE are single points on those structures. optB88-vdW is close kin to rev-vdW-DF2, so their agreement shows little, and RPBE has no dispersion, so it binds large fragments too weakly. A star marks what is adsorbed. Each fragment is alone in its cell on a clean face, where a film that grows is crowded and rough. Energies are electronic, with no zero-point energy unless they say so. The slab is Pt76, with its lowest 38 atoms held, in a cell of 1.29 nm² by 25 Å, with a dipole correction. Its k-mesh is 2×2 shifted for structures and 3×3 shifted for energies, which are extrapolated from a Gaussian smearing of 0.2 eV. Each energy had a search for lower electronic states. rev-vdW-DF2's also tested for a magnet, and the other methods have spin only where it found one. Wavenumbers are with the slab held still, so by the reduced mass the stretch of a bond to one of its atoms is too low, by up to about half where that atom is much the lighter. Reactants and products are each at their lowest found, and apart, from runs that aren't among those timed here. Atoms count as bonded within 1.22 times the sum of their covalent radii plus 0.1 Å, and hollows of different stacking aren't told apart.", "search": "The learned potential PET-MAD began 18 scans and 40 guesses with the bonds half made, and refined the lowest, which it also tried at 24 other places. Another learned potential climbed from 32 copies of the lowest tops. DFT tried 2 of the lowest paths, and a lower one may exist. Moves between sites and conformers are taken to be faster than the step. One calculator jumped between all these structures, which is the likely cause of any warning on its trajectory's energy.", "known_errors": ["Against 15 barriers of small molecules on Ru, Rh, Ir and NiAl, derived from measurements (three are those of functionals that match molecular beams, one of them RPBE), the mean absolute error was 0.41 eV (46% of the mean size) in rev-vdW-DF2, 0.50 (55%) in r²SCAN+rVV10, 0.35 (39%) in optB88-vdW and 0.16 (18%) in RPBE. On average rev-vdW-DF2 put the 7 from the gas 0.56 eV (77%) too low, the 5 splittings on the surface 0.29 eV (31%) too low and the 3 recombinations 0.28 eV (22%) too high. In rev-vdW-DF2, 29 differences between them of over 0.2 eV (0.87 on average) were 58% off, and 86% had the right sign. So rev-vdW-DF2 missed our pass mark (0.2 eV and 25%, with differences under 50% off and 85% right in sign). RPBE met it. Trends between faces are barely tested. No measured case had a halogen, a precursor or a large ligand, or was on Mo or a silicide.", "A random 162 steps were searched again on PET-MAD alone, about three times as hard and from another seed. In rev-vdW-DF2 its top was over 0.1 eV lower (about 14% of a typical barrier) in 24, and that much higher in 11. Only 10 of the lower ones were converged saddles that lead to the products, and those were at most 0.5 eV lower.", "As a test of the program alone, VASP made r²SCAN+rVV10 single points on the same structures for 1099 steps of smaller fragments without spin. Its barriers differed from our DFT code's by a mean 0.004 eV (0.6% of their mean size), and by at most 0.03."], "outcome": "The top is a saddle that was converged on DFT's forces, with a negative curvature along its mode. DFT relaxations from its two sides gave the structures before and after it. Those could stop at 0.05 eV/Å, so either may be a shelf and no true minimum.", "top_above_the_reactants_eV": {"rev-vdW-DF2": 0.66, "r²SCAN+rVV10": 0.6, "optB88-vdW": 0.79, "RPBE": 0.75, "range": "0.19 eV, 27% of their mean size (0.19 eV without RPBE)"}, "reaction_energy_eV": {"rev-vdW-DF2": -0.05, "r²SCAN+rVV10": -0.17, "optB88-vdW": 0.08, "RPBE": 0.08, "range": "0.25 eV, of values near zero (0.25 eV without RPBE)", "signs": "differ"}, "rates": {"about": "By transition-state theory, at kT/h over the highest in free energy of the top and the two sides, with no tunnelling, diffusion or count of equivalent paths. Where two fragments meet, a constant is per site, and is to be multiplied by both coverages. The adsorbate's atoms vibrate harmonically on a rigid slab, with imaginary modes and those under 50 cm⁻¹ raised to that, which understates the entropy of what is loosely bound.", "°C": [200, 300, 400], "forward": {"rev-vdW-DF2_zero_point_change_to_the_top_eV": -0.12, "rev-vdW-DF2_prefactor_over_the_top_at_300_°C_per_s": "4.0e+12", "log10_rate_constant_per_s": {"rev-vdW-DF2": [6.8, 7.9, 8.6], "r²SCAN+rVV10": [7.5, 8.4, 9.1], "optB88-vdW": [5.4, 6.7, 7.7], "RPBE": [5.8, 7.1, 7.9], "range": [2.1, 1.7, 1.4], "range_without_RPBE": [2.1, 1.7, 1.4]}}, "backward": {"rev-vdW-DF2_zero_point_change_to_the_top_eV": 0.03, "rev-vdW-DF2_prefactor_over_the_top_at_300_°C_per_s": "1.1e+13", "log10_rate_constant_per_s": {"rev-vdW-DF2": [5.1, 6.5, 7.5], "r²SCAN+rVV10": [4.5, 6.0, 7.1], "optB88-vdW": [5.1, 6.5, 7.5], "RPBE": [5.5, 6.9, 7.8], "range": [1.0, 0.9, 0.7], "range_without_RPBE": [0.6, 0.5, 0.4]}}}, "in_rev-vdW-DF2": {"apart": {"CH3CH2CH2*": "C to 1 Pt", "CH3CH2CH*": "C to 2 Pt", "H*": "H to 3 Pt"}, "along_the_path": {"before": {"eV_against_the_top_on_the_structures_mesh": -0.65, "parting_C1–H2_Å": 1.1, "bonded": "C to 1 Pt"}, "top": {"eV_against_the_top_on_the_structures_mesh": 0.0, "parting_C1–H2_Å": 1.5, "bonded": "C to 2 Pt; H to 1 Pt"}, "after": {"eV_against_the_top_on_the_structures_mesh": -0.61, "parting_C1–H2_Å": 2.97, "bonded": "C to 2 Pt; H to 2 Pt"}}, "at_the_top": {"bonds_to_the_slab_Å": {"C1–Pt(s)": [2.06, 2.24], "H2–Pt(s)": [1.63]}, "own_bonds_Å": {"C1–C4": 1.52, "C4–C7": 1.53}, "bader_charge_e": 0.1, "bader_charges_e": {"C1": -0.15, "C4": 0.05, "C7": 0.02}, "work_function_eV": {"clean": 5.95, "with_it": 5.24}, "d_band_centre_of_the_bonded_atoms_when_clean_eV": -2.18, "largest_move_of_a_slab_atom_Å": 0.16, "wavenumbers_cm-1": "692i 57 84 122 217 239 259 352 496 608 760 884 982 1000 1034 1056 1189 1232 1279 1355 1374 1441 1444 1977 2778 2929 2935 2946 3000 3019", "structure_Å": "C1 0.00 0.00 1.78; H2 1.43 -0.48 1.78; H3 0.30 0.93 2.29; C4 -0.56 -1.02 2.75; H5 -1.49 -0.58 3.16; H6 -0.87 -1.95 2.22; C7 0.40 -1.38 3.88; H8 -0.08 -2.06 4.59; H9 0.73 -0.48 4.42; H10 1.30 -1.89 3.48; Pt(s) -1.14 0.54 0.14; Pt(s) 1.43 -0.55 0.15"}}, "run_times": ["a search for a fragment's poses with the learned potential PET-MAD (86 atoms): 351 s on 16 vCPUs (AMD EPYC).", "a search for a step's saddles with the learned potential PET-MAD (86 atoms): 511 s on 16 vCPUs (AMD EPYC).", "rev-vdW-DF2 search for a saddle and its ends in our DFT code, with the learned potential PET-MAD choosing the steps (86 atoms): 1,213 s on 16 vCPUs (AMD EPYC).", "rev-vdW-DF2 relaxation of a slab in our DFT code (76 atoms): 85 s on 16 vCPUs (Intel Xeon).", "rev-vdW-DF2 single point on a slab in our DFT code, with a search for lower electronic states, 3 runs (76 to 86 atoms): 26 to 628 s each on 16 vCPUs (AMD EPYC).", "r²SCAN+rVV10 single point on a slab in our DFT code, with a search for lower electronic states, 2 runs (76 to 86 atoms): 201 to 353 s each on 16 vCPUs (AMD EPYC, Intel Xeon).", "optB88-vdW single point on a slab in our DFT code, with a search for lower electronic states, 2 runs (76 to 86 atoms): 106 to 192 s each on 16 vCPUs (AMD EPYC, Intel Xeon).", "RPBE single point on a slab in our DFT code, with a search for lower electronic states, 2 runs (76 to 86 atoms): 64 to 88 s each on 16 vCPUs (AMD EPYC, Intel Xeon).", "searches for saddles and their ends with a learned potential, and not DFT (86 atoms): 11 s on one shared H100.", "rev-vdW-DF2 force constants of an adsorbate by finite differences in our DFT code, 2 runs (86 atoms): 1,277 to 2,371 s each on 16 vCPUs (AMD EPYC, Intel Xeon)."]}